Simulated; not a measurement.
{"material": "amorphous SiO₂/largely crystalline HfO₂ with an oxide layer of 50% Be and 50% Nb", "family": "dipole layers between amorphous silica and largely crystalline hafnia", "design": {"dopant": "Nb", "codopant": "Be", "share": 50}, "added_cations_1e14_per_cm2": {"Be": 3.63, "Nb": 3.63}, "method": "Learned potentials made this structure. NEP89 quenched the two films, and PET-MAD relaxed them, and then, with every mass set to 25 u, melted the middle of the stack at 5000 K, held it at 3200 K for 4.5 ps, cooled it to 1400 K in 9 ps and then to 100 K, and relaxed it. r²SCAN at 500 eV (PAW, Γ point, dipole correction) then relaxed it for up to 12 steps, towards 0.12 eV/Å. Atoms tagged 0 stayed where the potentials put them, and those tagged 2 moved as one body. The undoped stacks' and crystalline oxides' values were calculated beforehand in the DFT code, with the same PAW files. A threshold shift is the vacuum step of a blank, which is the same stack with a layer of HfO₂, less this stack's.", "check_against_measurements": "This method missed its check: for six elements, differences between mean shifts were 0.32 V off, where 0.25 was allowed and predicting no change gives 0.44. That supports a large change's direction, and not its size. The other quantities are unchecked. No measured shift was compared for Be. No measured shift was compared for Nb.", "limits": "There is no silicon channel, gate metal or fixed charge, and the layer was put at the interface by hand. The potentials have no explicit long-range electrostatics. PET-MAD's energies favour large dipoles more than r²SCAN's do, so it probably exaggerates differences between layers. The slab's free faces can set its gap. The melt's height is fixed by an assumed volume for each oxide, which the added thickness mostly repeats.", "note": "This is one small glass. Its step scatters from glass to glass by 0.6 to 1.2 V, depending on the layer, so only the mean of many is a prediction. A state's shares are as the DFT code divides it among the atoms, and another division would give other shares.", "zero_of_the_shifts": "The blank only adds HfO₂ to HfO₂, which should shift nothing, yet its vacuum step lies 0.26 ± 0.05 V from that of the stack with no layer, for an unknown cause. So the zero of these shifts is unsure by about that much, and those from the blank were mostly more negative than the measured ones. This layer's mean shift is negative from the blank and positive from the stack with no layer, so the calculation doesn't show which way it moves a threshold.", "threshold_shift_of_all_cells_V": {"mean": -0.103, "standard_error": 0.074, "cells": 126, "mean_from_the_stack_with_no_layer": 0.166}, "r2SCAN": {"vacuum_step_hafnia_less_silica_eV": -1.67, "slab_gap_eV": 3.505, "highest_filled_state_shares": {"Si": 0.02, "O": 0.94, "Hf": 0.02, "Be": 0.01, "Nb": 0.0}, "lowest_empty_state_shares": {"Si": 0.01, "O": 0.33, "Hf": 0.03, "Be": 0.0, "Nb": 0.63}, "threshold_shift_V": 0.403, "largest_force_left_eV_per_angstrom": 0.113, "dopants": {"Be": {"effective_coordination_number": 3.5, "oxygen_bond_angstrom": 1.613, "share_of_its_oxygens_on_Si": 0.29, "share_of_its_oxygens_on_Hf": 0.57}, "Nb": {"effective_coordination_number": 4.3, "oxygen_bond_angstrom": 1.895, "share_of_its_oxygens_on_Si": 0.47, "share_of_its_oxygens_on_Hf": 0.35}}, "Si_O_Si_bridges": 42, "oxygens_on_one_Si": 12, "O_O_bonds": 0}, "structure_from_the_learned_potentials": {"cell_angstrom": [10.5, 10.5, 29.0], "elements": "Si O Si O O O O O O Si O O Si O O O Si O O O Si O O O Si O O O O O Si O Si Si Si Si Si Si O O O O O Si Si O O O Si O O Si O Si Si O O Si O Si O O O O Si O O O O O Si O O O O Hf O O O O Hf O O Hf O Hf Hf O O O O O Hf O Hf O Hf O Hf Hf Hf O Hf O Hf O Hf O Hf O O Hf O O Hf O Hf O O O O O O Hf Hf Hf Hf O O O O Hf O O O O O O O O O Hf O O O Be Be O Nb O Nb Be O O O O Nb O O Be Nb O O O O O", "tags": "1101011001111011100000001111101011110001110010010010100110011011100100011222211212221212111121121112121222112221121122111211122112222222111122121111111111111111111111", "positions_angstrom": [[9.046, 3.616, 13.028], [6.653, 5.147, 15.813], [9.562, 9.841, 6.736], [9.166, 7.92, 10.644], [8.583, 8.67, 6.127], [2.05, 5.628, 15.253], [1.7, 1.517, 12.47], [3.155, 3.699, 8.291], [9.185, 4.072, 6.031], [2.484, 5.944, 11.442], [1.846, 0.357, 10.016], [10.077, 0.819, 11.295], [8.298, 7.173, 9.424], [2.905, 9.26, 8.023], [3.561, 9.194, 10.779], [6.319, 3.582, 10.363], [2.432, 9.424, 9.619], [1.441, 1.63, 7.726], [7.373, 2.01, 6.21], [2.531, 6.176, 7.741], [7.741, 3.559, 6.662], [5.068, 5.57, 8.02], [2.299, 7.861, 5.8], [6.284, 1.317, 8.482], [1.076, 1.401, 10.972], [1.229, 2.778, 10.04], [0.003, 9.221, 13.824], [6.397, 5.166, 12.383], [7.829, 8.325, 13.679], [8.574, 0.166, 7.752], [6.784, 9.437, 13.259], [7.752, 3.458, 8.317], [3.736, 8.65, 12.329], [7.012, 2.484, 9.379], [7.213, 4.782, 11.047], [8.52, 1.046, 11.686], [7.122, 0.737, 7.225], [2.515, 6.272, 6.123], [0.587, 4.054, 7.746], [2.701, 9.124, 13.513], [0.089, 3.405, 13.397], [3.363, 5.517, 10.144], [2.121, 0.061, 5.822], [1.067, 1.28, 6.157], [1.426, 9.349, 14.553], [4.037, 5.784, 5.646], [10.129, 0.573, 5.823], [1.216, 8.376, 9.76], [3.575, 5.255, 8.575], [0.416, 9.106, 7.247], [8.699, 4.335, 11.591], [7.108, 8.424, 6.826], [1.858, 0.384, 15.166], [5.492, 5.781, 6.46], [1.964, 9.177, 6.697], [9.743, 6.61, 8.805], [5.291, 8.932, 12.762], [1.657, 3.068, 8.463], [7.347, 8.009, 8.386], [2.864, 4.85, 14.143], [7.341, 6.029, 10.042], [6.373, 9.893, 6.667], [3.357, 7.091, 12.161], [0.933, 6.241, 11.008], [0.105, 7.281, 10.073], [0.985, 2.749, 5.448], [1.237, 5.369, 5.575], [7.989, 1.66, 10.31], [6.233, 7.219, 6.194], [6.572, 4.59, 6.134], [0.334, 4.105, 6.145], [6.433, 10.386, 14.608], [5.85, 3.751, 17.954], [2.364, 8.191, 21.731], [0.601, 3.257, 23.546], [4.112, 7.077, 22.018], [5.858, 5.67, 21.532], [9.333, 9.038, 17.886], [3.932, 4.253, 19.562], [7.617, 0.45, 23.483], [5.893, 0.139, 19.433], [4.108, 3.261, 23.545], [0.607, 0.448, 23.489], [4.106, 1.826, 22.02], [9.189, 4.076, 17.589], [0.612, 7.074, 22.025], [9.378, 5.373, 19.368], [7.604, 3.26, 23.542], [7.641, 4.27, 19.625], [6.332, 1.068, 17.685], [0.592, 6.787, 19.804], [4.113, 9.463, 19.831], [9.355, 4.41, 23.119], [9.35, 1.44, 18.03], [5.777, 5.191, 19.532], [2.351, 0.414, 21.535], [9.508, 0.017, 19.409], [3.001, 9.686, 17.569], [7.653, 2.695, 18.16], [2.354, 4.409, 23.12], [2.472, 0.255, 19.382], [5.856, 2.942, 21.725], [0.661, 8.039, 17.749], [4.105, 5.701, 23.486], [0.602, 1.824, 22.017], [4.119, 8.509, 23.546], [7.565, 8.078, 18.221], [0.479, 4.181, 19.604], [5.858, 4.411, 23.114], [7.612, 8.51, 23.544], [5.863, 8.194, 21.723], [4.123, 8.084, 18.357], [0.668, 1.483, 19.845], [9.356, 5.67, 21.539], [2.205, 5.437, 19.456], [2.464, 6.753, 17.811], [9.366, 9.662, 23.115], [9.366, 8.192, 21.731], [0.851, 9.471, 19.245], [2.04, 4.181, 17.72], [2.198, 1.57, 17.769], [0.617, 8.507, 23.552], [7.701, 6.802, 19.772], [3.828, 3.044, 17.846], [0.442, 2.765, 17.98], [7.608, 1.826, 22.013], [5.865, 9.659, 23.115], [7.721, 7.287, 16.359], [7.656, 9.571, 19.679], [5.86, 0.417, 21.532], [7.604, 5.702, 23.492], [7.612, 7.077, 22.019], [4.109, 0.45, 23.488], [2.354, 2.938, 21.734], [9.361, 0.417, 21.528], [2.349, 5.666, 21.536], [4.081, 4.726, 16.664], [7.511, 2.396, 16.045], [4.178, 1.559, 19.63], [9.643, 6.748, 14.688], [0.606, 5.699, 23.496], [2.364, 9.659, 23.12], [7.482, 1.598, 19.907], [9.355, 2.944, 21.726], [2.806, 3.221, 14.512], [2.636, 5.398, 16.656], [5.526, 5.191, 16.91], [5.651, 2.68, 14.223], [6.067, 1.359, 15.69], [5.656, 6.446, 17.953], [6.119, 4.451, 14.11], [9.33, 8.219, 13.967], [7.51, 10.361, 12.119], [5.837, 9.048, 17.956], [8.288, 4.445, 14.22], [9.802, 6.449, 17.572], [1.303, 2.2, 14.299], [0.479, 2.564, 15.937], [2.373, 4.832, 12.599], [2.832, 0.521, 16.58], [8.715, 5.846, 15.899], [1.253, 8.489, 15.939], [4.447, 5.25, 14.124], [4.209, 1.503, 16.344], [8.398, 2.124, 12.914], [4.034, 6.771, 19.933]]}, "structure_after_r2SCAN": {"cell_angstrom": [10.5, 10.5, 29.0], "elements": "Si O Si O O O O O O Si O O Si O O O Si O O O Si O O O Si O O O O O Si O Si Si Si Si Si Si O O O O O Si Si O O O Si O O Si O Si Si O O Si O Si O O O O Si O O O O O Si O O O O Hf O O O O Hf O O Hf O Hf Hf O O O O O Hf O Hf O Hf O Hf Hf Hf O Hf O Hf O Hf O Hf O O Hf O O Hf O Hf O O O O O O Hf Hf Hf Hf O O O O Hf O O O O O O O O O Hf O O O Be Be O Nb O Nb Be O O O O Nb O O Be Nb O O O O O", "tags": "1101011001111011100000001111101011110001110010010010100110011011100100011222211212221212111121121112121222112221121122111211122112222222111122121111111111111111111111", "positions_angstrom": [[9.124, 3.588, 12.866], [6.738, 5.219, 15.578], [9.562, 9.841, 6.736], [9.165, 7.863, 10.616], [8.583, 8.67, 6.127], [2.108, 5.711, 15.054], [1.805, 1.504, 12.381], [3.155, 3.699, 8.291], [9.185, 4.072, 6.031], [2.484, 5.958, 11.374], [2.001, 0.415, 9.968], [10.176, 0.756, 11.208], [8.345, 7.157, 9.345], [2.905, 9.26, 8.023], [3.648, 9.153, 10.695], [6.346, 3.527, 10.376], [2.478, 9.442, 9.602], [1.441, 1.63, 7.726], [7.373, 2.01, 6.21], [2.531, 6.176, 7.741], [7.741, 3.559, 6.662], [5.068, 5.57, 8.02], [2.299, 7.861, 5.8], [6.284, 1.317, 8.482], [1.149, 1.398, 10.906], [1.228, 2.798, 10.028], [0.144, 9.247, 13.594], [6.521, 5.308, 12.222], [7.971, 8.353, 13.499], [8.574, 0.166, 7.752], [6.882, 9.416, 13.076], [7.752, 3.458, 8.317], [3.831, 8.629, 12.238], [7.041, 2.461, 9.363], [7.289, 4.765, 10.914], [8.615, 1.015, 11.559], [7.122, 0.737, 7.225], [2.515, 6.272, 6.123], [0.587, 4.054, 7.746], [2.873, 9.2, 13.432], [0.175, 3.407, 13.202], [3.424, 5.554, 10.128], [2.121, 0.061, 5.822], [1.067, 1.28, 6.157], [1.534, 9.396, 14.381], [4.037, 5.784, 5.646], [10.129, 0.573, 5.823], [1.198, 8.483, 9.809], [3.575, 5.255, 8.575], [0.416, 9.106, 7.247], [8.764, 4.286, 11.43], [7.108, 8.424, 6.826], [1.922, 0.432, 15.001], [5.492, 5.781, 6.46], [1.964, 9.177, 6.697], [9.812, 6.709, 8.695], [5.409, 8.834, 12.612], [1.657, 3.068, 8.463], [7.347, 8.009, 8.386], [2.924, 4.879, 13.986], [7.431, 5.934, 9.836], [6.373, 9.893, 6.667], [3.305, 7.108, 12.138], [0.952, 6.245, 10.9], [0.129, 7.324, 10.015], [0.985, 2.749, 5.448], [1.237, 5.369, 5.575], [8.129, 1.672, 10.192], [6.233, 7.219, 6.194], [6.572, 4.59, 6.134], [0.334, 4.105, 6.145], [6.514, 10.4, 14.383], [5.939, 3.802, 17.678], [2.456, 8.221, 21.444], [0.693, 3.287, 23.259], [4.205, 7.107, 21.73], [5.951, 5.7, 21.245], [9.407, 9.061, 17.633], [4.02, 4.291, 19.296], [7.709, 0.48, 23.196], [5.983, 0.169, 19.147], [4.201, 3.291, 23.257], [0.7, 0.478, 23.202], [4.199, 1.856, 21.732], [9.287, 4.095, 17.359], [0.705, 7.104, 21.737], [9.456, 5.395, 19.099], [7.697, 3.29, 23.255], [7.725, 4.289, 19.365], [6.422, 1.11, 17.416], [0.68, 6.838, 19.522], [4.2, 9.492, 19.568], [9.448, 4.44, 22.832], [9.435, 1.468, 17.77], [5.874, 5.226, 19.259], [2.444, 0.444, 21.247], [9.574, 0.045, 19.13], [3.141, 9.76, 17.3], [7.742, 2.725, 17.886], [2.447, 4.439, 22.832], [2.57, 0.298, 19.104], [5.949, 2.972, 21.437], [0.715, 8.054, 17.537], [4.198, 5.731, 23.198], [0.695, 1.854, 21.73], [4.212, 8.539, 23.259], [7.634, 8.099, 17.94], [0.574, 4.233, 19.362], [5.95, 4.441, 22.826], [7.705, 8.54, 23.257], [5.956, 8.224, 21.435], [4.213, 8.138, 18.077], [0.76, 1.52, 19.569], [9.448, 5.7, 21.251], [2.3, 5.474, 19.185], [2.557, 6.797, 17.556], [9.458, 9.692, 22.828], [9.459, 8.222, 21.444], [0.944, 9.524, 18.964], [2.12, 4.226, 17.459], [2.298, 1.629, 17.507], [0.71, 8.537, 23.264], [7.79, 6.824, 19.493], [3.916, 3.103, 17.576], [0.528, 2.801, 17.755], [7.7, 1.856, 21.726], [5.958, 9.689, 22.827], [7.838, 7.355, 16.057], [7.73, 9.584, 19.403], [5.953, 0.447, 21.245], [7.696, 5.732, 23.204], [7.705, 7.107, 21.731], [4.202, 0.48, 23.2], [2.446, 2.968, 21.447], [9.454, 0.447, 21.24], [2.442, 5.696, 21.249], [4.168, 4.806, 16.424], [7.613, 2.43, 15.78], [4.272, 1.601, 19.354], [9.773, 6.759, 14.402], [0.699, 5.729, 23.209], [2.457, 9.689, 22.832], [7.583, 1.611, 19.626], [9.447, 2.974, 21.439], [2.874, 3.276, 14.428], [2.723, 5.47, 16.437], [5.615, 5.246, 16.667], [5.735, 2.75, 13.978], [6.16, 1.407, 15.422], [5.779, 6.501, 17.686], [6.178, 4.529, 13.9], [9.477, 8.239, 13.726], [7.566, 10.344, 11.919], [5.923, 9.092, 17.676], [8.371, 4.449, 14.031], [9.873, 6.472, 17.312], [1.386, 2.239, 14.147], [0.486, 2.588, 15.731], [2.394, 4.79, 12.463], [2.945, 0.584, 16.342], [8.813, 5.898, 15.617], [1.332, 8.53, 15.747], [4.498, 5.306, 13.9], [4.317, 1.561, 16.085], [8.497, 2.084, 12.793], [4.138, 6.81, 19.65]]}, "run_times": ["melt and quench of 2 cells with the learned potential PET-MAD, 64 runs (166 atoms): 3,505 to 8,430 s each on 4 vCPUs (AMD EPYC).", "r²SCAN relaxation, 128 runs (166 atoms): 115 to 928 s each on 16 vCPUs (AMD EPYC, Intel Xeon).", "HSE06 single point, 4 runs (166 atoms): 408 to 660 s each on 16 vCPUs (AMD EPYC, Intel Xeon)."]}